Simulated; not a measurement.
{"formula": "BaTeS3", "space_group": "Pnma", "property": "surface energy and band edges", "of": {"face": "(0 1 1)", "termination": "S, with Ba at 0.11 Å beneath it as cut"}, "method": {"name": "r²SCAN+rVV10 on a slab, with HSE06 for the band edges that are marked so", "program": "dft", "known_error": "In our tests on ten faces, ionisation energies were on average 0.4 eV off in HSE06 and 0.8 in r²SCAN, and up to 1.1 and 1.7 too low (MgO), and seven faces' affinities 0.3 and 0.4 eV off on average, and up to 0.9 and 1.2; the surface energy is untested."}, "notes": ["The cut breaks 12.4 Ba–S (3.28 to 3.59 Å) bonds per nm², for the two new faces together.", "The slab is bare and stoichiometric. A learned potential (PET-OMat) chose its cut and starting positions, from which r²SCAN+rVV10 relaxed it, with its middle held. A reconstruction may have been missed.", "The values leave out spin–orbit coupling.", "The remaining notes are on the crystal's structure and ground state.", "The gap in r²SCAN+rVV10 is typically 20 to 30% too narrow, by our tests."], "structure": {"cell": {"a": 7.435, "b": 6.912, "c": 10.981}, "sites": [["Ba", "4c", 0.245, 0.25, 0.0869], ["Te", "4c", 0.4767, 0.25, 0.7552], ["S", "4c", 0.1309, 0.25, 0.5556], ["S", "8d", 0.1232, 0.514, 0.8416]], "relaxed_in": "r²SCAN+rVV10", "starting_structure": "a calculated one from the Materials Project", "slab": {"atoms": 60, "thickness_A": 17.5, "surface_cell": {"a": 7.43, "b": 12.98, "gamma": 90.0}}}, "values": {"surface_energy_J_per_m2": 0.36, "ionisation_energy_eV": 4.97, "electron_affinity_eV": 2.85, "ionisation_energy_hse06_eV": 5.26, "electron_affinity_hse06_eV": 2.58, "gap_at_face_eV": 2.12, "tensile_surface_stress_averaged_over_directions_N_per_m": 0.0, "outer_atoms_move_out_from_slab_middle_A": {"S": 0.08}}, "ground_state": {"method": "r²SCAN+rVV10", "program": "dft", "energy_above_hull_meV_per_atom": 0, "magnetic_order": "none"}, "notes_on_the_results": {"notes": ["Another cut of this face gives 0.43 J/m²."]}, "run_times": {"this_property": ["The learned potential PET-OMat, first guess at the structure, which DFT may not use (20 atoms): 8 s on 4 vCPUs (Intel Xeon).", "The learned potential PET-OMat, screening and relaxations of candidate slabs, 3 runs (at most 128 atoms): from 36 s (1 face) to 6.5 min (15 faces) on 16 vCPUs, summing to 8.8 min.", "r²SCAN+rVV10 relaxation in a fixed cell, 8 runs (cell with vacuum): from 15 s (20 atoms, 9 k-points, 6 steps) to 52 s (60 atoms, 6 k-points, 5 steps) on 16 vCPUs (AMD EPYC), summing to 4.3 min.", "r²SCAN+rVV10 single point, 8 runs (cell with vacuum): from 13 s (40 atoms, 4 k-points) to 31 s (60 atoms, 6 k-points) on 16 vCPUs (AMD EPYC), summing to 2.7 min.", "r²SCAN+rVV10 single point, 7 runs: from 14 s (20 atoms, 4 k-points, cell with vacuum) to 27 s (40 atoms, 2 k-points, cell with vacuum) on 4 vCPUs (AMD EPYC), summing to 2.4 min.", "r²SCAN+rVV10 single point with band energies, 4 runs (cell with vacuum): from 34 s (40 atoms, 9 k-points, bands at 16 k-points) to 80 s (60 atoms, 6 k-points, bands at 14 k-points) on 16 vCPUs (AMD EPYC), summing to 4.2 min.", "r²SCAN+rVV10 single point with band energies, 2 runs (20 atoms, bands at 1 k-point): 14 s (18 k-points) and 15 s (24 k-points) on 4 vCPUs (AMD EPYC).", "HSE06 single point with band energies (20 atoms, 24 k-points, bands at 3 k-points): 21 s on 32 vCPUs (AMD EPYC).", "HSE06 single point, 4 runs (cell with vacuum): from 22 s (20 atoms, 4 k-points) to 73 s (40 atoms, 4 k-points) on 16 vCPUs (AMD EPYC), summing to 3.1 min.", "Together these used 6.5 vCPU-hours.", "These runs were for 4 cuts of its faces together."]}}